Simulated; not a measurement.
{"formula": "TaCoNi2", "space_group": "I4/mmm", "property": "altermagnetism and spin splitting", "method": {"name": "r²SCAN", "program": "dft", "known_error": "Its classing of a given order agreed with a second analysis for all 137 antiferromagnets in our tests, so it is as sure as the calculated order and structure."}, "notes": ["In the calculated order, spins are opposed in half of the Co–Co pairs at 3.59 Å and in 1/4 at 4.52 Å. The real crystal's pattern can be another.", "The values leave out spin–orbit coupling.", "The remaining notes are on the crystal's structure and ground state.", "r²SCAN puts the magnetic metals Cr, Fe and Co too low in energy beside many of their compounds, so one that has been made can seem unstable, most of all where that element is among its competing phases.", "r²SCAN can give a metal moments that are too large, or that the real one lacks, and can choose the wrong order."], "caution": "The crystal's structure or ground state is in some doubt; see the notes after the results.", "values": {"is_altermagnet": false, "largest_spin_moment_within_a_sphere_μB": 1.28}, "structure": {"cell": {"a": 3.59, "c": 7.489}, "sites": [["Ta", "2a", 0, 0, 0], ["Co", "2b", 0, 0, 0.5], ["Ni", "4d", 0, 0.5, 0.25]], "relaxed_in": "r²SCAN", "starting_structure": "a calculated one from the Alexandria database"}, "ground_state": {"method": "r²SCAN", "program": "dft", "energy_above_hull_meV_per_atom": 39, "magnetic_order": "antiferromagnetic"}, "notes_on_the_results": {"notes": ["It isn't an altermagnet, since a translation takes one spin's atoms to the other's, which makes the two spins' bands the same at every k-point. None of the orders that were searched is one.", "The remaining notes are on the crystal's structure and ground state.", "Another structure of this formula, one from the Materials Project in space group Amm2, lies 26 meV per atom below the crystal.", "A non-collinear magnetic order, of which none was calculated, is likely to be lower.", "In its magnetic order, a distortion shifts atoms by up to 0.03 Å, which is averaged out in the structure that is given."]}}